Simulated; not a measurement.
{"title": "Solution and diffusion of O in amorphous Ru₈₀P₂₀", "host": "amorphous Ru₈₀P₂₀", "guest": "O", "method": "Plane-wave PAW DFT in VASP 6.6.1, as means over periodic cells of 100 to 120 atoms that learned potentials quenched. The learned potential PET-MAD-S 1.6 mapped the guest's sites and hops. r²SCAN chose among them, and relaxed the lowest site and the highest saddle. PBEsol and RPBE are single points on those structures, scaled to their own volumes of the host, and may themselves prefer others. The searches, relaxations and vibrations used 400 eV, the k-point (¼, ¼, ¼), Gaussian smearing of 0.15 eV and, for most elements, cheaper PAW files. The final single points used 500 eV, a shifted 2×2×2 mesh and smearing of 0.1 eV, extrapolated to none, with the files O_GW_new, P_h, Ru_pv. Atoms were moved without spin. r²SCAN's final run was repeated from starting moments for the glass alone, and for another structure if that or a rough test of its own gained over 0.01 eV. The lower counts, and the other methods have no spin. r²SCAN favours moments, so a few μB in a cell needn't mean that the real glass is magnetic. The potential's own forces on the glass alone were subtracted from it, and we added weak springs against the glass's rearrangements, which it puts too low. Sites and tops were ranked by DFT's single points, less the potential's estimate of their further relaxation, and it also chose the steps of DFT's relaxations. The highest saddle was converged on DFT's forces, has a negative curvature along its mode, and was relaxed to both sides. The energies of the other sites and tops are r²SCAN's single points at structures that the potential relaxed, and so are too high, and can lie over the converged saddle. The chain's neighbours and jumps are all the potential's, and its sample of places is spread evenly over the potential's ranking.", "lab_check": "This sort of case hasn't been checked against measurements. For H in metallic glasses, the same calculation mostly gave barriers that were too high, by 30 to 80%, and too low a D.", "known_errors": "Six cells with H, O or F were repeated in r²SCAN in four ways: on a 3×3×3 mesh, at 600 eV with more exact PAW files, relaxed on the final settings, and in a second program (our DFT code). The activation energy of diffusion moved by at most 0.08 eV or 6%, and the solution energy by at most 0.03 eV or 14% for H, and 0.11 eV or 3% for O and F. The search can err by more. A harder map, from another seed, changed neither energy in three cells with H. In six with O or F it left the solution energy alone, and changed the activation energy by −7 to +3%, or once by −13% through a fall of the glass's own. In three with Cl it moved the solution energy by −0.9 to +0.2 eV (up to 70%), and the activation energy by −8 to +39%. Relaxing four more sites in DFT gave a lower total energy in 2 of 12 cells with O or F, by 8 and 24% of the activation energy, perhaps through falls of the glass's own. No other guest had these tests. They came before a further search, with the guest in each host atom's place, which a cell names if it had it. Between the cells of one glass, the activation energy of diffusion has a standard deviation of about 15%. The solution energy's is 0.06 eV for H in alloys and 0.2 eV in nitrides and carbides (of a typical 0.4 eV), 0.2 to 0.3 eV for N, O and F (about 10%), 0.3 to 0.4 eV for B, C and Cl (35 to 50%), and 0.2, 0.45 and 0.7 eV for He, S and Ar (about 20%). Br's is 0.7 eV, as large as its typical value. A smaller difference between two hosts may be chance.", "the_host": {"cells": "3 periodic cells with no surface, chosen from four or five for a low energy and no strong Bragg peak, though so small a cell can be partly ordered or demixed. Learned potentials quenched them from the melt (NEP89, under 1 GPa, at about 2 and 40 K/ps). The learned PET-MAD-S 1.6 annealed each briefly and kept whichever of 500 or more local disturbances, swaps of unlike atoms among them, lowered it, and r²SCAN relaxed it to about zero stress, in our DFT code, which also gave its density and modulus. Such a glass can still settle further, and a deposited film can be more porous, less pure or crystalline.", "atoms_in_a_cell": {"P": 20, "Ru": 80}, "density_g_cm3": 10.66, "rough_bulk_modulus_GPa": 290.0}, "definitions": "The guest is one added, neutral atom in a cell of fixed size. No atom is taken out, so a slow reaction with the film could end lower. Its solution energy is that of the lowest site found, over the glass and one atom's share of triplet O₂ gas, in the same method. The activation energy of permeation is that of the highest saddle on the lowest chain of hops found that repeats without end, in whichever direction is easiest, from the same zero, and can be negative. That of diffusion is the difference of the two. Both are for a dilute guest that has found the lowest site, with no pores, surfaces or other guests, and none of the three includes vibrations. A chain restores the glass once in each period, so any easier way that leaves it changed, as by trading places with its atoms, is missed. Sites at which the potential shows that the glass has had a fall of its own aren't used. Where DFT still finds that the glass's moves at the site or the saddle lower it without the guest, that energy counts from the lower glass. The guest's own damage can hide such a fall, and none is taken out of the total energies of the chain and the other places. Vibrations are the guest's own, harmonic, with the host held, and at the saddle the two highest count. All three can be real there, since the unstable mode also moves the host. A zero-point term is to be added to its energy. D can be off by several orders of magnitude, and by most when cold. It's the chain's mean squared jump times the quantum harmonic rate from the lowest site over the highest saddle, with no tunnelling, no other sites filled and no other saddles. Its mean over the cells is geometric. A partial volume comes from the rise in pressure and the host's rough bulk modulus, and so does the estimated change at a relaxed volume, which isn't included in any value. Neighbours are at most 15% farther than the nearest atom, or 28% once each distance is divided by the sum of the two covalent radii. atoms_near gives the x, y and z from the guest, in Å, of the atoms within 3.4 Å. Charges are Bader's.", "means_over_the_cells": {"solution_energy_eV": {"r²SCAN": -0.71, "PBEsol": -0.72, "RPBE": -0.2}, "activation_energy_of_permeation_eV": {"r²SCAN": 0.76, "PBEsol": 0.73, "RPBE": 1.13}, "activation_energy_of_diffusion_eV": {"r²SCAN": 1.47, "PBEsol": 1.44, "RPBE": 1.33}, "zero-point_terms_eV": {"r²SCAN": {"solution_energy": 0.04, "activation_energy_of_permeation": 0.02, "activation_energy_of_diffusion": -0.03}}, "log10_of_D_in_m²_per_s": {"25 °C": {"r²SCAN": -31.5, "PBEsol": -31.0, "RPBE": -29.0, "spread": 2.4}, "100 °C": {"r²SCAN": -26.5, "PBEsol": -26.1, "RPBE": -24.6, "spread": 1.9}, "400 °C": {"r²SCAN": -17.7, "PBEsol": -17.5, "RPBE": -16.6, "spread": 1.1}}, "log10_of_the_ideal_gas's_pressure_in_bar_that_half_fills_the_lowest_site": {"25 °C": {"r²SCAN": -13.8, "PBEsol": -13.8, "RPBE": 3.7, "spread": 17.5}, "100 °C": {"r²SCAN": -9.0, "PBEsol": -9.1, "RPBE": 4.9, "spread": 14.0}, "400 °C": {"r²SCAN": -0.7, "PBEsol": -0.8, "RPBE": 7.0, "spread": 7.8}}}, "methods_agree_on_the_sign_of": {"solution_energy": true, "activation_energy_of_permeation": true}, "methods'_spread_as_a_%_of_the_activation_energy_of_diffusion": 10, "by_cell": {"cell 1": {"search": "On the potential, 220 starts, 100 shakes of the lower sites and 551 rough paths gave sites at 192 places over 1 Å apart, and 57 saddles. No saddles were found to join 23 of the paths that were refined, which count by their highest points. In its further search for the lowest site, 813 starts had the guest in a host atom's place, and that atom in a hole beside it.", "solution_energy_eV": {"r²SCAN": -0.7, "PBEsol": -0.66, "RPBE": -0.19}, "activation_energy_of_permeation_eV": {"r²SCAN": 0.88, "PBEsol": 0.87, "RPBE": 1.22}, "activation_energy_of_diffusion_eV": {"r²SCAN": 1.58, "PBEsol": 1.53, "RPBE": 1.41}, "r²SCAN": {"lowest_site": {"neighbours_Å": "Ru 1.92, Ru 2.04, Ru 2.05, Ru 2.10", "charge_e": -0.95, "cell's_moment_μB": {"with_the_guest": 0.0, "glass_alone": 0.0}, "wavenumbers_per_cm": "401, 473, 609", "partial_volume_Å³": 9.6, "estimated_change_at_a_relaxed_volume_eV": -0.12, "host's_largest_move_Å": "P 1.96", "without_the_guest": "the glass relaxes to another state, at +0.02 eV on the searches' settings", "atoms_near": "Ru -0.14 1.28 -1.42; Ru -1.10 -1.44 -0.95; Ru -1.76 0.58 0.88; Ru 1.65 0.63 1.13; P 1.17 -1.57 1.77; Ru -0.08 2.74 0.86; Ru -0.26 -0.25 3.00; Ru -1.74 -1.99 1.59; Ru 0.47 -3.10 0.29; Ru 2.67 -1.72 -0.21; Ru 2.36 2.18 -1.02; Ru -3.01 0.38 -1.53"}, "highest_saddle": {"neighbours_Å": "Ru 1.95, Ru 2.00, Ru 2.03, Ru 2.06", "charge_e": -1.01, "cell's_moment_μB": {"with_the_guest": 0.0, "glass_alone": 0.0}, "wavenumbers_per_cm": "144i, 419, 601", "partial_volume_Å³": 10.2, "estimated_change_at_a_relaxed_volume_eV": -0.13, "host's_largest_move_Å": "Ru 0.45", "without_the_guest": "the glass relaxes back", "atoms_near": "Ru -1.01 -1.15 -1.20; Ru 1.56 0.51 1.14; Ru 0.53 1.61 -1.12; Ru -0.17 -1.49 1.42; P -1.48 1.71 0.87; Ru 1.80 -1.69 -0.44; Ru -0.91 0.63 2.82; Ru -2.40 1.45 -1.23; Ru 1.32 -0.52 -2.76; Ru 3.19 0.68 -0.90"}, "total_energies_over_the_lowest_site's_on_the_searches'_settings_eV": {"an_even_sample_of_the_places": [["4 Ru", 0.91], ["4 Ru", 0.8], ["5 Ru", 1.42], ["5 Ru", 1.42], ["1 P, 3 Ru", 1.27], ["4 Ru", 1.66], ["1 P, 3 Ru", 2.05], ["5 Ru", 1.93], ["1 P, 3 Ru", 1.97], ["1 P, 4 Ru", 1.91]], "one_period_of_the_chain": [{"from": "1 P, 3 Ru", "site_eV": 0.82, "jump_Å": 2.8, "through": "4 Ru", "converged_saddle_eV": 1.54}, {"from": "5 Ru", "site_eV": 1.18, "jump_Å": 0.7, "through": "6 Ru", "top_eV": 1.16}, {"from": "5 Ru", "site_eV": 0.97, "jump_Å": 1.0, "through": "6 Ru", "top_eV": 1.43}, {"from": "5 Ru", "site_eV": 1.42, "jump_Å": 1.1, "through": "5 Ru", "top_eV": 1.57}, {"from": "4 Ru", "site_eV": 0.93, "jump_Å": 0.7, "through": "5 Ru", "top_eV": 1.23}, {"from": "4 Ru", "site_eV": 1.14, "jump_Å": 0.6, "through": "5 Ru", "top_eV": 1.15}, {"from": "5 Ru", "site_eV": 1.2, "jump_Å": 0.5, "through": "5 Ru", "top_eV": 1.25}, {"from": "4 Ru", "site_eV": 1.19, "jump_Å": 1.2, "through": "4 Ru", "top_eV": 1.36}, {"from": "4 Ru", "site_eV": 0.37, "jump_Å": 0.7, "through": "5 Ru", "top_eV": 0.51}, {"from": "4 Ru", "site_eV": 0.43, "jump_Å": 1.7, "through": "4 Ru", "top_eV": 0.97}, {"from": "4 Ru", "site_eV": 0.28, "jump_Å": 1.2, "through": "4 Ru", "top_eV": 0.87}, {"from": "4 Ru", "site_eV": 0.53, "jump_Å": 0.3, "through": "4 Ru", "top_eV": 1.05}, {"from": "4 Ru", "site_eV": 0.97, "jump_Å": 0.2, "saddle": "none on the potential"}, {"from": "4 Ru", "site_eV": 1.0, "jump_Å": 1.2, "through": "4 Ru", "top_eV": 1.39}, {"from": "4 Ru", "site_eV": 0.93, "jump_Å": 1.2, "through": "4 Ru", "top_eV": 1.1}, {"from": "4 Ru", "site_eV": 0.64, "jump_Å": 0.9, "through": "5 Ru", "top_eV": 0.93}, {"from": "4 Ru", "site_eV": 0.79, "jump_Å": 1.5, "through": "3 Ru", "top_eV": 1.5}, {"from": "4 Ru", "site_eV": 0.58, "jump_Å": 1.3, "through": "5 Ru", "top_eV": 1.06}, {"from": "4 Ru", "site_eV": 0.94, "jump_Å": 1.3, "through": "3 Ru", "top_eV": 1.66}, {"from": "4 Ru", "site_eV": 1.25, "jump_Å": 0.3, "through": "4 Ru", "top_eV": 1.2}, {"from": "4 Ru", "site_eV": 1.03, "jump_Å": 1.1, "through": "5 Ru", "top_eV": 1.38}, {"from": "4 Ru", "site_eV": 1.17, "jump_Å": 1.2, "through": "4 Ru", "top_eV": 1.44}, {"from": "4 Ru", "site_eV": 0.41, "jump_Å": 1.2, "through": "3 Ru", "top_eV": 0.56}, {"from": "4 Ru", "site_eV": 0.32, "jump_Å": 0.2, "through": "4 Ru", "top_eV": 0.48}, {"from": "4 Ru", "site_eV": 0.43, "jump_Å": 1.6, "through": "5 Ru", "top_eV": 0.81}, {"from": "4 Ru", "site_eV": 0.8, "jump_Å": 1.5, "through": "4 Ru", "rough_path's_top_eV": 1.35}, {"from": "3 Ru", "site_eV": 0.93, "jump_Å": 2.1, "through": "4 Ru", "rough_path's_top_eV": 1.01}, {"from": "4 Ru", "site_eV": 0.58, "jump_Å": 0.8, "through": "5 Ru", "top_eV": 0.67}, {"from": "4 Ru", "site_eV": 0.56, "jump_Å": 1.1, "through": "5 Ru", "top_eV": 1.21}, {"from": "5 Ru", "site_eV": 1.22, "jump_Å": 1.0, "through": "1 P, 5 Ru", "top_eV": 1.63}]}}}, "cell 2": {"search": "On the potential, 220 starts, 100 shakes of the lower sites and 840 rough paths gave sites at 210 places over 1 Å apart, and 113 saddles. No saddles were found to join 12 of the paths that were refined, which count by their highest points. In its further search for the lowest site, 811 starts had the guest in a host atom's place, and that atom in a hole beside it.", "solution_energy_eV": {"r²SCAN": -0.56, "PBEsol": -0.6, "RPBE": -0.07}, "activation_energy_of_permeation_eV": {"r²SCAN": 0.75, "PBEsol": 0.69, "RPBE": 1.09}, "activation_energy_of_diffusion_eV": {"r²SCAN": 1.31, "PBEsol": 1.29, "RPBE": 1.16}, "r²SCAN": {"lowest_site": {"neighbours_Å": "Ru 1.97, Ru 2.01, Ru 2.01, Ru 2.04", "charge_e": -0.95, "cell's_moment_μB": {"with_the_guest": 0.0, "glass_alone": 0.0}, "wavenumbers_per_cm": "471, 520, 588", "partial_volume_Å³": 8.1, "estimated_change_at_a_relaxed_volume_eV": -0.08, "host's_largest_move_Å": "Ru 0.81", "without_the_guest": "the glass relaxes back", "atoms_near": "Ru 0.39 -1.63 1.03; Ru -1.31 -1.01 -1.13; Ru 1.43 0.87 -1.11; Ru -1.63 0.45 1.15; P -1.95 1.17 -1.66; P -0.06 1.95 2.05; Ru 2.82 -0.63 0.71; Ru 0.97 -2.59 -1.42; Ru -0.05 0.22 -3.11; P 2.61 -0.95 -1.78; Ru -0.32 2.75 -1.88; Ru 2.58 2.02 0.90"}, "highest_saddle": {"neighbours_Å": "Ru 1.99, Ru 2.02, Ru 2.03, Ru 2.20, Ru 2.32", "charge_e": -0.97, "cell's_moment_μB": {"with_the_guest": 0.0, "glass_alone": 0.0}, "wavenumbers_per_cm": "195i, 519, 557", "partial_volume_Å³": 8.2, "estimated_change_at_a_relaxed_volume_eV": -0.09, "host's_largest_move_Å": "Ru 0.94", "without_the_guest": "the glass relaxes back", "atoms_near": "Ru -0.50 0.73 -1.78; Ru 1.91 -0.43 0.49; Ru -1.42 0.54 1.35; Ru -0.08 -1.83 -1.22; Ru 0.64 2.15 0.60; Ru -1.65 -2.07 0.97; P 2.13 -1.13 -1.70; Ru -2.74 -0.85 -1.08; Ru -1.99 2.45 -0.09; Ru 1.04 0.68 2.91; Ru -0.18 -1.50 2.91; Ru 0.96 -3.04 1.00; Ru 2.40 1.11 -2.09"}, "total_energies_over_the_lowest_site's_on_the_searches'_settings_eV": {"an_even_sample_of_the_places": [["4 Ru", 0.46], ["5 Ru", 0.78], ["5 Ru", 0.79], ["4 Ru", 1.04], ["1 P, 3 Ru", 0.88], ["4 Ru", 1.27], ["4 Ru", 1.35], ["1 P, 3 Ru", 1.63], ["5 Ru", 2.02], ["1 P, 3 Ru", 2.05]], "one_period_of_the_chain": [{"from": "5 Ru", "site_eV": 0.98, "jump_Å": 1.2, "through": "5 Ru", "converged_saddle_eV": 1.26}, {"from": "4 Ru", "site_eV": 1.01, "jump_Å": 1.2, "through": "4 Ru", "top_eV": 1.1}, {"from": "4 Ru", "site_eV": 0.63, "jump_Å": 1.3, "through": "1 P, 4 Ru", "top_eV": 0.99}, {"from": "1 P, 3 Ru", "site_eV": 0.76, "jump_Å": 1.2, "through": "1 P, 5 Ru", "top_eV": 1.04}, {"from": "1 P, 2 Ru", "site_eV": 0.48, "jump_Å": 1.3, "through": "1 P, 3 Ru", "top_eV": 1.21}, {"from": "4 Ru", "site_eV": 1.06, "jump_Å": 1.9, "through": "5 Ru", "converged_saddle_eV": 1.22}, {"from": "4 Ru", "site_eV": 0.44, "jump_Å": 1.1, "through": "1 P, 3 Ru", "top_eV": 0.95}, {"from": "1 P, 3 Ru", "site_eV": 0.91, "jump_Å": 1.0, "through": "1 P, 4 Ru", "top_eV": 1.07}, {"from": "1 P, 3 Ru", "site_eV": 0.91, "jump_Å": 0.9, "through": "1 P, 3 Ru", "top_eV": 1.16}, {"from": "4 Ru", "site_eV": 0.71, "jump_Å": 1.6, "through": "3 Ru", "top_eV": 1.19}, {"from": "4 Ru", "site_eV": 0.69, "jump_Å": 1.3, "through": "4 Ru", "top_eV": 1.34}, {"from": "4 Ru", "site_eV": 1.08, "jump_Å": 0.4, "through": "4 Ru", "top_eV": 1.12}, {"from": "3 Ru", "site_eV": 1.03, "jump_Å": 1.2, "through": "1 P, 4 Ru", "top_eV": 1.18}, {"from": "1 P, 3 Ru", "site_eV": 0.53, "jump_Å": 1.7, "through": "1 P, 3 Ru", "converged_saddle_eV": 1.24}, {"from": "1 P, 3 Ru", "site_eV": 0.61, "jump_Å": 1.6, "through": "3 Ru", "top_eV": 1.15}, {"from": "4 Ru", "site_eV": 0.54, "jump_Å": 1.7, "through": "3 Ru", "rough_path's_top_eV": 1.29}, {"from": "4 Ru", "site_eV": 1.05, "jump_Å": 0.1, "through": "4 Ru", "top_eV": 1.15}, {"from": "4 Ru", "site_eV": 0.74, "jump_Å": 1.2, "through": "5 Ru", "top_eV": 1.26}, {"from": "5 Ru", "site_eV": 0.61, "jump_Å": 1.8, "through": "5 Ru", "top_eV": 1.42}, {"from": "4 Ru", "site_eV": 0.99, "jump_Å": 1.7, "through": "5 Ru", "top_eV": 1.12}, {"from": "4 Ru", "site_eV": 0.76, "jump_Å": 1.1, "through": "4 Ru", "top_eV": 1.29}, {"from": "5 Ru", "site_eV": 0.78, "jump_Å": 1.0, "through": "6 Ru", "top_eV": 0.96}]}}}, "cell 3": {"search": "On the potential, 220 starts, 100 shakes of the lower sites and 635 rough paths gave sites at 196 places over 1 Å apart, and 64 saddles. No saddles were found to join 12 of the paths that were refined, which count by their highest points. In its further search for the lowest site, 833 starts had the guest in a host atom's place, and that atom in a hole beside it.", "solution_energy_eV": {"r²SCAN": -0.88, "PBEsol": -0.88, "RPBE": -0.34}, "activation_energy_of_permeation_eV": {"r²SCAN": 0.65, "PBEsol": 0.63, "RPBE": 1.07}, "activation_energy_of_diffusion_eV": {"r²SCAN": 1.53, "PBEsol": 1.51, "RPBE": 1.41}, "r²SCAN": {"lowest_site": {"neighbours_Å": "Ru 1.99, Ru 2.02, Ru 2.03, Ru 2.08", "charge_e": -0.97, "cell's_moment_μB": {"with_the_guest": 0.0, "glass_alone": 0.0}, "wavenumbers_per_cm": "425, 462, 548", "partial_volume_Å³": 7.2, "estimated_change_at_a_relaxed_volume_eV": -0.07, "host's_largest_move_Å": "Ru 0.53", "without_the_guest": "the glass relaxes back", "atoms_near": "Ru -0.93 -1.51 -0.91; Ru 0.93 -0.34 1.76; Ru -1.71 0.93 0.56; Ru 0.98 1.30 -1.30; Ru 2.87 -0.25 -0.14; Ru 2.01 1.99 1.09; Ru -0.39 3.08 0.08; Ru 0.10 -2.98 1.03; Ru 1.77 -2.56 -1.06; Ru -0.25 2.08 2.55"}, "highest_saddle": {"neighbours_Å": "Ru 1.98, Ru 1.98, Ru 1.98, Ru 2.02, Ru 2.41", "charge_e": -0.98, "cell's_moment_μB": {"with_the_guest": 0.0, "glass_alone": 0.0}, "wavenumbers_per_cm": "444, 516, 595", "partial_volume_Å³": 8.0, "estimated_change_at_a_relaxed_volume_eV": -0.08, "host's_largest_move_Å": "Ru 0.91", "without_the_guest": "the glass relaxes back", "atoms_near": "Ru -0.53 -0.27 -1.88; Ru 1.86 -0.47 -0.48; Ru 0.17 1.90 0.54; Ru -0.33 -1.90 0.61; Ru -2.39 -0.21 0.18; P -0.28 -1.03 2.77; Ru 0.83 2.13 -2.13; Ru 2.03 -0.90 2.23; Ru -2.16 2.32 -0.69; Ru -1.51 0.93 2.81; Ru 2.76 1.40 1.21"}, "total_energies_over_the_lowest_site's_on_the_searches'_settings_eV": {"an_even_sample_of_the_places": [["4 Ru", 0.85], ["4 Ru", 1.17], ["4 Ru", 1.2], ["1 P, 4 Ru", 1.22], ["4 Ru", 1.42], ["4 Ru", 1.97], ["1 P, 3 Ru", 1.6], ["4 Ru", 2.07], ["1 P, 3 Ru", 1.73], ["1 P, 3 Ru", 2.42]], "one_period_of_the_chain": [{"from": "5 Ru", "site_eV": 1.81, "jump_Å": 0.5, "through": "5 Ru", "converged_saddle_eV": 1.51}, {"from": "4 Ru", "site_eV": 1.72, "jump_Å": 1.1, "through": "5 Ru", "converged_saddle_eV": 1.39}, {"from": "5 Ru", "site_eV": 1.69, "jump_Å": 0.2, "through": "4 Ru", "top_eV": 1.72}, {"from": "4 Ru", "site_eV": 1.61, "jump_Å": 1.2, "through": "4 Ru", "converged_saddle_eV": 1.48}, {"from": "5 Ru", "site_eV": 1.08, "jump_Å": 1.3, "through": "5 Ru", "top_eV": 1.48}, {"from": "4 Ru", "site_eV": 1.07, "jump_Å": 2.0, "through": "4 Ru", "converged_saddle_eV": 1.41}, {"from": "5 Ru", "site_eV": 1.0, "jump_Å": 0.8, "through": "4 Ru", "top_eV": 1.02}, {"from": "4 Ru", "site_eV": 1.08, "jump_Å": 0.7, "through": "6 Ru", "top_eV": 1.02}, {"from": "4 Ru", "site_eV": 0.94, "jump_Å": 2.3, "through": "3 Ru", "top_eV": 1.35}, {"from": "5 Ru", "site_eV": 0.72, "jump_Å": 1.2, "through": "4 Ru", "top_eV": 1.1}, {"from": "4 Ru", "site_eV": 0.47, "jump_Å": 1.1, "through": "5 Ru", "top_eV": 0.83}, {"from": "4 Ru", "site_eV": 0.7, "jump_Å": 1.4, "through": "5 Ru", "top_eV": 1.5}, {"from": "6 Ru", "site_eV": 1.14, "jump_Å": 1.0, "through": "5 Ru", "top_eV": 1.12}, {"from": "5 Ru", "site_eV": 1.03, "jump_Å": 2.8, "through": "3 Ru", "rough_path's_top_eV": 1.59}, {"from": "5 Ru", "site_eV": 0.92, "jump_Å": 1.1, "through": "5 Ru", "top_eV": 1.73}, {"from": "4 Ru", "site_eV": 1.49, "jump_Å": 0.6, "through": "1 P, 4 Ru", "top_eV": 1.55}, {"from": "1 P, 4 Ru", "site_eV": 1.19, "jump_Å": 1.5, "through": "1 P, 4 Ru", "top_eV": 1.69}, {"from": "1 P, 3 Ru", "site_eV": 1.32, "jump_Å": 0.5, "through": "3 Ru", "top_eV": 1.44}, {"from": "4 Ru", "site_eV": 1.44, "jump_Å": 1.0, "through": "3 Ru", "top_eV": 1.38}, {"from": "4 Ru", "site_eV": 0.92, "jump_Å": 1.1, "through": "5 Ru", "top_eV": 1.06}, {"from": "4 Ru", "site_eV": 0.58, "jump_Å": 1.9, "through": "5 Ru", "rough_path's_top_eV": 1.51}, {"from": "5 Ru", "site_eV": 1.45, "jump_Å": 0.5, "through": "5 Ru", "top_eV": 1.48}, {"from": "4 Ru", "site_eV": 1.49, "jump_Å": 0.6, "through": "4 Ru", "top_eV": 1.66}, {"from": "5 Ru", "site_eV": 1.57, "jump_Å": 0.4, "through": "5 Ru", "converged_saddle_eV": 1.37}]}}}}, "doubts": ["Some of these results are doubtful; see the notes after them."], "notes_on_the_results": {"doubts": ["In cell 1, at the lowest site one of the host's P atoms has moved 2.0 Å, to another place. The search can miss lower sites of that sort, and the way to this one wasn't calculated."]}, "run_times": ["r²SCAN relaxation of the glass alone, in VASP, 3 runs (100 atoms): 416 to 530 s each on 16 vCPUs (Intel Xeon).", "a map of the guest's sites and hops on the learned potential PET-MAD-S 1.6, 3 runs (101 atoms): 4,205 to 6,891 s each on 32 vCPUs (AMD EPYC, Intel Xeon).", "r²SCAN single points, relaxations and vibrations at the guest's sites, in VASP, 5 runs (101 atoms): 1,222 to 3,610 s each on 32 vCPUs (AMD EPYC, Intel Xeon).", "final r²SCAN single point without spin, in VASP, 10 runs (100 to 101 atoms): 1,121 to 2,385 s each on 32 vCPUs (AMD EPYC, Intel Xeon).", "final r²SCAN single point with spin, in VASP, 3 runs (100 atoms): 2,387 to 4,649 s each on 32 vCPUs (AMD EPYC).", "r²SCAN single points with and without spin, in VASP, 7 runs (101 atoms): 478 to 994 s each on 16 vCPUs (AMD EPYC, Intel Xeon).", "final PBEsol single point without spin, in VASP, 10 runs (100 to 101 atoms): 386 to 990 s each on 32 vCPUs (AMD EPYC, Intel Xeon).", "final RPBE single point without spin, in VASP, 10 runs (100 to 101 atoms): 385 to 855 s each on 32 vCPUs (AMD EPYC, Intel Xeon).", "r²SCAN relaxation of the glass with its guest taken out, in VASP, 11 runs (100 atoms): 724 to 2,292 s each on 16 vCPUs (AMD EPYC, Intel Xeon).", "r²SCAN single points, saddles and vibrations along the guest's chains of hops, in VASP, 3 runs (101 atoms): 11,236 to 32,476 s each on 32 vCPUs (AMD EPYC).", "the guest in the host's atoms' places, on the learned potential PET-MAD-S 1.6, 3 runs (101 atoms): 1,154 to 1,743 s each on 32 vCPUs (AMD EPYC, Intel Xeon).", "r²SCAN single points of the guest's gas or crystal, in VASP (2 atoms): 526 s on 16 vCPUs (AMD EPYC).", "PBEsol single points of the guest's gas or crystal, in VASP (2 atoms): 488 s on 16 vCPUs (AMD EPYC).", "RPBE single points of the guest's gas or crystal, in VASP (2 atoms): 416 s on 16 vCPUs (AMD EPYC)."]}